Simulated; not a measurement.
{"formula": "YAuOS", "space_group": "P222_1", "property": "Mössbauer parameters", "of": {"nucleus": "197Au"}, "method": {"name": "r²SCAN", "program": "dft", "known_error": "Those of linear gold(I) were 11 to 38% too small, and those of square-planar gold(III) up to 1.9 mm/s off, most of all where the measured one is near zero."}, "notes": ["Spin–orbit coupling is left out, which can move the gradients at and beside Au. In our tests it moved some heavy elements' by next to nothing, and Bi's in Bi₂Se₃ by over half.", "The line was fitted to shifts from −1.47 to +2.45 mm/s, so one outside that range may be further off.", "The remaining notes are on the crystal's structure and ground state.", "In our tests on compounds of Rh, Ir, Pd, Pt or Au with oxygen or a halogen, the gap in r²SCAN was typically 30 to 50% narrower than HSE06's, which may itself be too wide."], "values": {"sites": {"Au1": {"isomer_shift_mm_per_s": null, "quadrupole_splitting_mm_per_s": -5.14, "Vzz_1e21_V_per_m2": -48.5, "asymmetry": 0.02, "Vzz_axis": "towards a neighbouring S"}, "Au2": {"isomer_shift_mm_per_s": null, "quadrupole_splitting_mm_per_s": -6.16, "Vzz_1e21_V_per_m2": -58.0, "asymmetry": 0.05, "Vzz_axis": "towards a neighbouring S"}}}, "structure": {"cell": {"a": 5.63, "b": 10.704, "c": 5.626}, "sites": [["Y", "2c", 0, 0.401, 0.25], ["Y", "2d", 0.5, 0.599, 0.25], ["Au", "2a", 0.6845, 0, 0], ["Au", "2c", 0, 0.7796, 0.25], ["O", "2b", 0.2518, 0.5, 0], ["O", "2b", 0.7519, 0.5, 0], ["S", "4e", 0.2941, 0.2134, 0.4627]], "relaxed_in": "r²SCAN", "starting_structure": "a calculated one from the Open Quantum Materials Database"}, "ground_state": {"method": "r²SCAN", "program": "dft", "energy_above_hull_meV_per_atom": 84, "magnetic_order": "none"}, "notes_on_the_results": {"notes": ["The parameters are for atoms at rest. Velocities are for the γ ray of 77.3 keV. The splitting has the sign of eQVzz, for the ground level's tabulated quadrupole moment Q of +547 mb (Stone, IAEA, INDC(NDS)-0833, 2021). A site's number counts its element's sites in the structure's order.", "At Au1 the isomer shift comes out as +1.79 mm/s.", "At Au2 the isomer shift comes out as +3.50 mm/s.", "By Löwdin's projections in the DFT code, Au1's d orbitals hold 9.69 electrons, and dxy + dx²−y² − (dxz + dyz)/2 − dz² is +0.25, with z along the axis of Vzz; Au2's d orbitals hold 9.63 electrons, and dxy + dx²−y² − (dxz + dyz)/2 − dz² is +0.24, with z along the axis of Vzz. These counts move charge from anions to cations, so they compare only between sites with like neighbours, and to about 0.03 electron. A positive imbalance makes Vzz more positive, but uneven p orbitals, which aren't counted, often outweigh it.", "The isomer shift is against a source in Pt, from the density at the nucleus by a straight line that is fitted to the measured shifts of 12 sites. It misses those by nearly a fifth of their range, so the shift isn't given as a value.", "The remaining notes are on the crystal's structure and ground state.", "The crystal's relaxation began in space group P2_1 with 16 atoms in the primitive cell, and ended within 0.03 Å of the higher symmetry of space group P222_1."]}, "run_times": {"this_property": ["r²SCAN single point with electric field gradients (16 atoms, 120 k-points): 69 s on 4 vCPUs (Intel Xeon).", "r²SCAN single point (16 atoms, 120 k-points): 19 s on 16 vCPUs (AMD EPYC).", "Together these used 9.7 vCPU-minutes."]}}